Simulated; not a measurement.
{"what": "The least recoil energy that knocks Ga off a surface, as in sputtering and in the ion step of plasma atomic layer etching", "surface": "GaAs(100)-(2×2), ending in As–S pairs", "kick": "It's given to the Ga atom, along the outward normal.", "series": "Other records change the material, its ending, the modifier, its coverage, the kicked atoms or the angle.", "method": "Born–Oppenheimer molecular dynamics in plane-wave PAW DFT, with r²SCAN in VASP, a cutoff of 400 eV and no dipole correction. It has a shifted 2×2 mesh, Gaussian smearing of 0.08 eV, whose free energy it follows, and the PAW files As, Ga_d, H and S.", "search": "The kicked atoms are given one common velocity, and the rest start still, at 0 K. Velocity Verlet moves them on VASP's forces, with no thermostat and a time step that keeps each move under about 0.1 Å. As bonds stretch, the electrons are solved again from spin-polarised starts, and a lower state is taken. A trial near the threshold then goes back to about where that state became the lower. The energy that it still gains is added to the outward motion of the kicked atoms and their ligands. A trial ends once the leading atom has turned back, or has come clear, with whatever it carries, by 2.5 Å more than the covalent radii's sum and at least 4 Å, or by 0.8 Å less once it's over the whole slab and pulled by under 0.2 eV/Å. One that does neither in 1.6 ps or 700 steps, or that nears the slab's next image, counts as not leaving. One that is clear counts as leaving if it has energy to spare. That is its kinetic energy along the normal, less the binding that remains and the numerical drift of the total energy, of which a hot molecule, or one with atoms that weren't kicked, is charged only its rise's share. The binding comes from the slab and the fragment calculated apart, each neutral and as it stands. Kicks are tried until one that takes it off and one that doesn't lie within 6%. That assumes that a stronger kick never does less, which can fail where the atom runs into others or can take them with it. Where that seemed likely, a weaker kick was tried too.", "limits": "This is one site and one direction, and counts only the first flight. What leaves is taken to be neutral, and the electrons stay in their lowest state that was found. Their total spin is free to change, which a real flight may be too quick for, and would then cost more. There are no vibrations, which would spread the threshold, and no spin–orbit coupling, which would lower it for a heavy open-shell atom. It isn't the ion energy at which sputtering begins, since an ion passes on only part of its energy, and that has to be turned outwards.", "check_against_measurements": "Three thresholds in r²SCAN were checked against electron-beam damage. A threshold's largest part is the energy to free an atom, which was checked by 24 elements' cohesive energies, without zero-point or spin–orbit terms. In r²SCAN those are a mean of 0.36 eV (6%) off, and the differences between elements 0.51 eV (25%), of which 94% have the right sign. The three thresholds meet the marks that were set beforehand, and those differences miss theirs, of 20%. Neither check has a surface of this sort, so it's unchecked.", "slab": "Ga₃₂As₃₆H₄S₄, over 128 Å². The slab was cut from the bulk crystal, with 9 atomic layers and a back of As dimers with one H each, which fills its bands. The lowest 4 layers and their H are held. Its lattice is r²SCAN+rVV10's, from our DFT code. Its free atoms were relaxed in r²SCAN in VASP, to a largest force of 0.04 eV/Å.", "threshold_in_r²SCAN": {"eV": 8.99, "between_eV": [8.891, 9.38], "found": "where the spare energy vanishes, by interpolation", "the_Ga_leaves_just_above_it_as": "Ga", "ratio_to_the_frozen_removal_energy": 1.39, "note": "After a kick of 8.891 eV, Ga comes clear, but too slowly along the normal to get away. It then still has 0.7 eV of sideways motion, and wasn't followed further, so it might bounce off, and a kick under this threshold remove it in the end."}, "the_kicked_atoms": {"about": "In r²SCAN, before the kick. Bonds are judged by distance, up to 1.25 times the covalent radii's sum, but none is counted between a compound's cations, and only one for an H on a non-metal. Bader's charges scatter by about 0.1 e between like atoms.", "kicked_mass_Da": 69.7, "depth_of_the_Ga_under_the_highest_atom_Å": 1.5, "bonds_to_the_rest_Å": {"Ga–As": [2.41, 2.51, 2.53], "Ga–S": [2.44]}, "in_the_way": "Going straight, a kicked Ga would pass 2.03 Å from As 69. They're 2.53 Å apart at rest, and their covalent radii sum to 2.41. So it probably has to squeeze past, and the threshold may not be a measure of its bonds alone.", "Bader_charges_e": {"the_kicked_Ga": 0.77, "mean_of_the_atoms_that_hold_it": {"As": -0.51, "S": -0.76}}, "the_slab's_gap_on_these_k_points_eV": 1.44}, "frozen_removal_energy": {"about": "The energy to take the kicked atoms far away with every atom frozen, theirs and the slab's, as single points on the r²SCAN structure. The slab and the free atoms are each neutral, and each the lowest that a few starting spins led to. The other methods start from r²SCAN's electronic states, and only rVV10 has long-range dispersion. Nothing relaxes, so it's more than a desorption energy.", "eV": {"r²SCAN": 6.49, "r²SCAN+rVV10": 6.7, "PBEsol": 6.59, "RPBE": 5.38, "HSE06": 6.62}, "the_methods": "agree that it costs energy", "spread_eV": 1.32, "spread_%_of_r²SCAN's": 20.3, "moments_in_r²SCAN_μB": {"free Ga": 1, "the slab that is left": 2.04}, "note": "A level of the slab's is partly filled, by the smearing or at only some k-points, so its moment isn't an isolated vacancy's."}, "trials_in_r²SCAN": [{"kick_eV": 8.891, "outcome": "Ga comes clear, but would fall back", "after_fs": 270, "steps_calculated": 87, "highest_rise_Å": 6.56, "kinetic_energy_along_the_normal_eV": 0.38, "binding_that_remains_eV": 0.63, "spare_eV": -0.15, "gained_by_changes_of_spin_state_eV": 0.04, "drift_of_the_total_energy_%_of_the_kick": -1.2}, {"kick_eV": 9.38, "outcome": "Ga leaves", "after_fs": 224, "steps_calculated": 82, "highest_rise_Å": 6.54, "kinetic_energy_along_the_normal_eV": 1.16, "binding_that_remains_eV": 0.64, "spare_eV": 0.61, "gained_by_changes_of_spin_state_eV": 0.01, "drift_of_the_total_energy_%_of_the_kick": -0.9}], "the_slowest_flight_that_left": {"about": "In r²SCAN, after the kick of 9.38 eV. The rise, the kinetic energy and the pull are along the normal, for the centre of mass of the kicked atoms with any ligands that hung on them, less any that have broken away. Their moment is that within the PAW spheres, which hold only part of it.", "columns": ["fs", "rise_Å", "kinetic_energy_eV", "the_cell's_potential_energy_eV", "pull_back_eV_per_Å", "moment_μB"], "rows": [[10.19, 0.51, 8.43, 0.93, 3.34, 0.0], [21.97, 1.04, 6.45, 2.59, 3.53, 0.0], [35.38, 1.57, 5.0, 3.28, 1.78, 0.14], [47.48, 2.01, 4.48, 3.44, 0.84, 0.18], [62.59, 2.53, 4.18, 3.59, 0.42, 0.05], [78.1, 3.05, 3.88, 3.9, 0.73, 0.02], [94.31, 3.57, 3.44, 4.44, 0.95, 0.01], [111.55, 4.08, 2.92, 5.1, 1.02, 0.01], [130.16, 4.58, 2.4, 5.7, 1.03, 0.0], [150.33, 5.07, 1.93, 6.23, 0.93, 0.0], [172.22, 5.55, 1.54, 6.68, 0.65, 0.08], [195.6, 6.01, 1.31, 6.92, 0.38, 0.13], [224.17, 6.54, 1.16, 6.9, 0.18, 0.16]], "hardest_pull_eV_per_Å": 3.89, "at_a_rise_of_Å": 0.78, "as_Ga_comes_clear": {"angle_from_the_normal_deg": 34, "kinetic_energy_of_its_sideways_motion_eV": 0.53, "kinetic_energy_of_the_slab_eV": 0.7, "largest_move_of_an_atom_of_the_slab_Å": 1.71}}, "least_energy_of_a_particle_that_could_give_the_kick": {"about": "By the kinematics of one elastic head-on collision, from the r²SCAN threshold. They hold only for one direct hit from behind the atom, as by an electron that has crossed a thin foil, and aren't thresholds for a plasma's ions.", "an_ion_eV": {"He": 43.8, "Ne": 12.9, "Ar": 9.7, "Kr": 9.07, "Xe": 9.92}, "an_electron_keV": 233.0}, "tests_of_the_method": {"The frozen removal energy in r²SCAN on a Γ-centred 3×3 mesh": {"eV": 6.49, "difference_eV": 0.0, "difference_%": 0.1}}, "structure": {"about": "In Å, with atoms counted from 0.", "cell": [[11.295, 0.0, 0.0], [0.0, 11.295, 0.0], [0.0, 0.0, 26.6]], "symbols": ["As", "As", "As", "As", "As", "As", "As", "As", "Ga", "Ga", "Ga", "Ga", "Ga", "Ga", "Ga", "Ga", "As", "As", "As", "As", "As", "As", "As", "As", "Ga", "Ga", "Ga", "Ga", "Ga", "Ga", "Ga", "Ga", "As", "As", "As", "As", "As", "As", "As", "As", "Ga", "Ga", "Ga", "Ga", "Ga", "Ga", "Ga", "Ga", "As", "As", "As", "As", "As", "As", "As", "As", "Ga", "Ga", "Ga", "Ga", "Ga", "Ga", "Ga", "Ga", "S", "As", "S", "As", "S", "As", "S", "As", "H", "H", "H", "H"], "positions": [[10.476, 4.823, 3.442], [0.935, 6.565, 3.046], [9.291, 9.296, 3.442], [1.889, 1.906, 3.046], [3.643, 3.648, 3.442], [7.536, 7.554, 3.046], [4.828, 10.471, 3.442], [6.583, 0.917, 3.046], [8.467, 5.849, 4.57], [0.004, 8.27, 4.57], [8.271, 11.29, 4.589], [0.201, 2.829, 4.589], [2.623, 5.642, 4.589], [5.848, 8.477, 4.589], [2.82, 0.202, 4.57], [5.652, 2.622, 4.57], [1.412, 4.236, 6.159], [4.236, 7.06, 5.9], [1.412, 9.883, 5.86], [4.236, 1.412, 6.121], [7.06, 4.236, 5.86], [9.883, 7.06, 6.121], [7.06, 9.883, 6.159], [9.883, 1.412, 5.9], [0.0, 5.648, 7.432], [2.824, 8.471, 7.432], [0.0, 0.0, 7.432], [2.824, 2.824, 7.432], [5.648, 5.648, 7.432], [8.471, 8.471, 7.432], [5.648, 0.0, 7.432], [8.471, 2.824, 7.432], [4.296, 4.182, 8.845], [7.102, 7.01, 8.845], [4.176, 9.937, 8.846], [7.017, 1.462, 8.845], [9.823, 4.29, 8.846], [1.37, 7.11, 8.845], [9.943, 9.829, 8.846], [1.454, 1.362, 8.845], [2.843, 5.649, 10.098], [5.629, 8.471, 10.098], [2.812, 11.287, 10.42], [5.659, 2.832, 10.42], [8.46, 5.639, 10.42], [0.011, 8.48, 10.42], [8.491, 0.001, 10.098], [11.276, 2.823, 10.098], [7.059, 4.236, 11.936], [9.883, 7.059, 11.907], [7.06, 9.883, 11.408], [9.883, 1.412, 11.44], [1.412, 4.236, 11.408], [4.236, 7.06, 11.44], [1.412, 9.883, 11.936], [4.236, 1.412, 11.907], [5.539, 5.876, 13.082], [8.247, 8.585, 13.062], [5.872, 11.181, 13.062], [8.58, 2.596, 13.082], [0.225, 5.533, 13.062], [2.932, 8.243, 13.082], [11.186, 0.228, 13.082], [2.599, 2.938, 13.062], [10.434, 3.693, 14.235], [2.03, 6.425, 14.586], [9.333, 10.426, 14.236], [0.794, 2.047, 14.587], [3.685, 4.778, 14.235], [6.442, 7.694, 14.586], [4.786, 9.341, 14.235], [7.678, 0.777, 14.586], [10.191, 4.472, 2.0], [9.575, 9.648, 2.0], [3.928, 4.0, 2.0], [4.544, 10.119, 2.0]], "held_atoms": [0, 1, 2, 3, 4, 5, 6, 7, 8, 9, 10, 11, 12, 13, 14, 15, 16, 17, 18, 19, 20, 21, 22, 23, 24, 25, 26, 27, 28, 29, 30, 31, 72, 73, 74, 75], "kicked_atoms": [56], "direction_of_the_kick": [0, 0, 1], "moves_of_over_0.2_Å_by_the_end_of_the_trial_at_9.38_eV": {"Ga 40": [0.28, 0.07, 0.26], "Ga 41": [-0.05, -0.25, 0.22], "As 49": [-0.16, 0.09, 0.13], "As 53": [0.45, -0.39, 0.53], "Ga 56": [-1.0, -1.66, 6.54], "Ga 57": [-0.1, 0.21, 0.24], "Ga 61": [0.07, -0.29, 0.2], "Ga 63": [-0.05, 0.06, 0.28], "As 65": [-0.36, 0.16, 0.34], "S 66": [0.19, 0.19, 0.03], "S 68": [-0.55, 0.14, 0.92], "As 69": [0.27, 1.52, 0.73], "S 70": [-0.03, 0.42, 0.18]}}, "run_times": ["r²SCAN relaxation in VASP (76 atoms): 960 s on 32 vCPUs (AMD EPYC).", "single point in VASP (r²SCAN), 6 runs (75 to 76 atoms): 234 to 2,331 s each on 32 vCPUs (AMD EPYC, Intel Xeon).", "single points of a free atom or molecule in VASP, in several spin states (r²SCAN) (1 atoms): 47 s on 16 vCPUs (AMD EPYC).", "a leg of a r²SCAN trajectory in VASP, 12 runs (76 atoms): 4,504 to 18,470 s each on 32 vCPUs (AMD EPYC, Intel Xeon).", "single points in VASP (r²SCAN, r²SCAN+rVV10, PBEsol, RPBE), 2 runs (75 to 76 atoms): 388 to 1,681 s each on 32 vCPUs (Intel Xeon).", "single points of a free atom or molecule in VASP, in several spin states (r²SCAN, r²SCAN+rVV10, PBEsol, RPBE) (1 atoms): 77 s on 16 vCPUs (AMD EPYC).", "r²SCAN single point in VASP, with Bader's charges by critic2 (76 atoms): 208 s on 32 vCPUs (AMD EPYC).", "single points in VASP (r²SCAN, HSE06), 2 runs (75 to 76 atoms): 4,213 to 22,392 s each on 32 vCPUs (AMD EPYC).", "single points of a free atom or molecule in VASP, in several spin states (r²SCAN, HSE06) (1 atoms): 73 s on 16 vCPUs (AMD EPYC)."]}